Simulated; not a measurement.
{"formula": "NpAu2Si2", "space_group": "I4/mmm", "property": "optical response and colour of a metal", "method": {"name": "r²SCAN", "program": "dft", "known_error": "In our tests on 21 metals, its reflectance near 633 nm missed the measured one by 4 percentage points in the median, but by 19 to 28 in copper, TiN and AuAl₂, and in an earlier test by 38 in VN."}, "notes": ["The spectrum is that of independent particles, without local fields or spin–orbit coupling. The free electrons' damping isn't calculated, but taken as 0.1 eV. The transitions between bands are smeared by 0.1 eV, and their lifetimes, which would smooth peaks and dips, are left out.", "A reflectance is a flat surface's at normal incidence, and the colour is that of its mirror reflection in daylight. They and ε are means over polarisations. The film is free-standing and has that mean ε, and the sunlight is AM1.5G. The sphere is far smaller than the wavelength, and a value for a range is a mean over photon energy.", "The lowest plasmon is taken as the first energy at which ε₁ rises through zero with an ε₂ under 2, or under 5 if that zero is sharp. The strongest peak of energy loss can lie far higher. Over 8 eV ε₁ often grazes zero, so the plasmon can be many eV wide, and another zero could have counted. Its energy hasn't been tested against measurement.", "The remaining notes are on the crystal's structure and ground state.", "A partly filled 5f shell has several states in r²SCAN, and a calculation can end in one that is up to 0.1 eV per atom above the lowest, with another gap and another ranking of the magnetic orders. In our tests, r²SCAN's volumes for metals with moments on uranium, plutonium or americium ran from 6% too small to 15% too large.", "The ground state's moments on neptunium are the spins alone, without the orbital moments that spin–orbit coupling brings. The real moments on neptunium, and their order, may be quite different, and in many such metals they vanish.", "DFT can miss strong correlation in the 5f bands of neptunium, so the real states at the Fermi level may be quite different.", "r²SCAN can give a metal moments that are too large, or that the real one lacks, and can choose the wrong order."], "caution": "The crystal's structure or ground state is in some doubt; see the notes after the results.", "values": {"unscreened_plasma_energy_of_free_electrons_eV": 3.86, "polarisation_of_plasmon_and_onset": "across c", "lowest_plasmon_eV": 14.29, "interband_onset_eV": null, "reflectance_percent": {"450 nm": 48, "550 nm": 51, "633 nm": 50, "650 nm": 50}, "permittivity_at_633_nm": {"ε1": 3.8, "ε2": 19}, "interband_ε2": {"0.5 eV": 31, "0.75 eV": 30, "1 eV": 34, "1.25 eV": 28, "1.5 eV": 23, "2 eV": 18, "3 eV": 15, "5 eV": 8.2}, "colour_CIELAB": {"L*": 76, "a*": -2, "b*": 2, "C*": 3}, "sunlight_absorbed_by_an_opaque_piece_percent": 46, "daylight_through_a_10_nm_film_percent": 24, "width_of_hyperbolic_range_eV": null, "absorption_of_a_small_sphere_in_water_um2_per_um3": {"400 to 700 nm": 14, "700 to 1350 nm": 5.4}, "mean_interband_ε2_from_800_to_2500_nm": 29}, "structure": {"cell": {"a": 4.276, "c": 10.286}, "sites": [["Np", "2a", 0, 0, 0], ["Au", "4d", 0, 0.5, 0.25], ["Si", "4e", 0, 0, 0.3877]], "relaxed_in": "r²SCAN", "starting_structure": "a measured one from the Crystallography Open Database"}, "ground_state": {"method": "r²SCAN", "program": "dft", "energy_above_hull_meV_per_atom": 0, "magnetic_order": "antiferromagnetic"}, "notes_on_the_results": {"notes": ["The free electrons' plasma energy is 3.86 eV (4.0 across c and 3.6 along c). The plasmon is given for light polarised across c, where the crystal conducts best. That polarisation's ε₁ first rises through zero at 0.82 eV, but with an ε₂ of 30 that is too damped to count as a plasmon. The lowest zero that is sharp, or has little loss, is the plasmon at 14.29 eV.", "For light polarised across c, the ε₂ of the transitions between bands is already over 1 at 0.3 eV, the lowest energy that is looked at, so no onset is given. A clear window, in which it stays under 1 just above the plasmon, is looked for only where the plasmon lies under 5 eV.", "At 633 nm, by axis, ε is 6.0 + 18i across c and −0.58 + 20i along c. Depending on the polarisation, the reflectance runs from 46 to 54%, a contrast of 8 points.", "The absorption of a small sphere of it in water has no strong, clear peak between 0.5 and 5 eV, but rises to 58 μm² per μm³ by 5 eV. The sphere's plasmon needs ε₁ near −3.5 and a small ε₂.", "From 1.21 eV to 2.74 eV, ε₁ is negative for one polarisation and positive for another, and that is the widest of several such stretches. But to count as hyperbolic it has to be larger in size than ε₂ in both, and no such range is 0.05 eV wide. Within that stretch it comes nearest at 2.52 eV, where ε is 2.1 + 19i across c and −0.90 + 15i along c.", "r²SCAN puts the filled d bands of Au too high, so any transitions from them begin too low, in a true metal by some tenths of an eV. These are the figures of the magnetic order that is given, and can change much with that order. The plasma energy and colour can be far off if the moments are false. Correlation, which makes the electrons of a narrow f band heavier, is left out, so the real plasma energies are probably lower. Its magnetic order, with its orbitals, has less symmetry than the structure, and so adds to any difference between polarisations. Domains, or warmth, would average that part out. r²SCAN misplaces the f levels of Np, so the transitions from or to them are unreliable.", "The order of its spins splits polarisations that the structure makes alike, so its contrast between polarisations and any hyperbolic range may owe something to that order, and aren't given as values.", "The remaining notes are on the crystal's structure and ground state.", "In its magnetic order, a distortion shifts atoms by up to 0.02 Å, which is averaged out in the structure that is given."]}, "run_times": {"this_property": ["r²SCAN single point with independent-particle optics (10 atoms, 480 k-points, 79 empty bands, spin-polarised): 49 min on 32 vCPUs (AMD EPYC)."]}}